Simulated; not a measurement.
{"formula": "Y2Ir3Ga9", "space_group": "Cmcm", "property": "plasma frequency and Fermi velocity", "method": {"name": "r²SCAN", "program": "The DFT code and BoltzTraP2 26.3.1", "known_error": "In our tests on 28 metals, its plasma frequencies missed the measured ones by 13% in the median and were mostly too high, most of all in the magnets Fe and FeSn, at 1.7 and 2.6 times the measured."}, "notes": ["BoltzTraP2 interpolated the bands from 3879 irreducible k-points. The sums over the Fermi surface are at 300 K, without spin–orbit coupling. The plasma frequency is Drude's, unscreened. All electrons are taken to have one mean free path λ, which isn't calculated. Correlations that make electrons heavier are left out."], "structure": {"cell": {"a": 12.991, "b": 7.516, "c": 9.466}, "sites": [["Y", "8g", 0.1646, 0.1668, 0.25], ["Ir", "4a", 0, 0, 0], ["Ir", "8e", 0.3286, 0, 0], ["Ga", "4c", 0, 0.8703, 0.25], ["Ga", "8f", 0, 0.3343, 0.0664], ["Ga", "8g", 0.1032, 0.5595, 0.25], ["Ga", "16h", 0.1665, 0.1675, 0.5784]], "relaxed_in": "r²SCAN", "starting_structure": "a calculated one from the Materials Project"}, "values": {"plasma_frequency_eV": 3.54, "rms_fermi_velocity_1e5_m_per_s": 5.68, "resistivity_times_mean_free_path_1e-16_ohm_m2": 23.6, "lowest_plasma_frequency_eV": 2.75, "highest_plasma_frequency_eV": 3.88, "resistivity_times_mean_free_path_along_best_axis_1e-16_ohm_m2": 19.4, "resistivity_times_mean_free_path_along_worst_axis_1e-16_ohm_m2": 39.6}, "ground_state": {"method": "r²SCAN", "program": "dft", "energy_above_hull_meV_per_atom": 0, "magnetic_order": "none"}, "notes_on_the_results": {"notes": ["The plasma frequency is 3.88 eV along a, 3.88 along b and 2.75 along c, with a root mean square of 3.54. On their own k-mesh, these sums have 0.25 states per eV and atom at the Fermi level.", "The resistivity times λ is 19.4 × 10⁻¹⁶ Ω m² along b, 19.8 along a and 39.6 along c, with a harmonic mean of 23.6."]}, "run_times": {"this_property": ["r²SCAN single point with band energies, 16 runs (28 atoms, 96 k-points): from 29 s (bands at 37 k-points) to 4.8 min (bands at 320 k-points) on 16 vCPUs, summing to 48 min.", "BoltzTraP2, band interpolation and Boltzmann transport, 5 runs (28 atoms, 6 bands): from 3 s (37 irreducible k-points) to 11 s (1,428 irreducible k-points) on 4 vCPUs (Intel Xeon), summing to 27 s.", "BoltzTraP2, band interpolation and Boltzmann transport (28 atoms, 6 bands, 3,879 irreducible k-points): 42 s on 32 vCPUs (AMD EPYC).", "Together these used 13 vCPU-hours."]}}